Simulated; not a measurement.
{"formula": "Cr6CN2", "space_group": "P-31m", "property": "dilute substitutional solute", "of": {"solute": "Si"}, "method": {"name": "r²SCAN supercell, relaxed in a fixed cell and corrected for its strain", "program": "dft", "known_error": "In pure non-magnetic metals, plain r²SCAN missed 22 measured heats of solution by 0.13 eV on average and up to 0.5, 32 changes of volume by 0.6 Å³ and up to 3.8, with transition metals' the worst, and 18 bindings with a vacancy by 0.07 eV and up to 0.2, and all three heats at saturation were 0.3 to 0.7 eV too high; no compound was checked; no magnet was checked in this functional."}, "notes": ["One atom of Si took the place of one of Cr or C or N in an antiferromagnetic supercell of 72 atoms that repeats every 9.7 Å, and the atoms were relaxed in the fixed cell. Each of four unlike sites was calculated.", "The remaining notes are on the crystal's structure and ground state.", "r²SCAN can give a metal moments that are too large, or that the real one lacks, and can choose the wrong order.", "r²SCAN puts the magnetic metals Cr, Fe and Co too low in energy beside many of their compounds, so this crystal's energy above the hull may be too high."], "caution": "Some of these results are doubtful; see the notes after them.", "values": {"replaces": "Cr", "heat_of_solution_from_its_element_eV": 1.12, "chemical_potential_of_the_replaced_atom_for_that_heat_from_its_element_eV": 0.0, "heat_of_solution_at_saturation_eV": 1.82, "change_of_volume_Å3_per_solute_atom": 0.4}, "structure": {"cell": {"a": 4.874, "c": 4.533}, "sites": [["Cr", "6k", 0.338, 0, 0.2461], ["C", "1a", 0, 0, 0], ["N", "2d", "1/3", "2/3", 0.5]], "relaxed_in": "r²SCAN", "starting_structure": "a calculated one, made by putting other elements into a structure from the Materials Project or the Crystallography Open Database and relaxing it with the learned potential PET-OMat"}, "ground_state": {"method": "r²SCAN", "program": "dft", "energy_above_hull_meV_per_atom": 93, "magnetic_order": "antiferromagnetic"}, "notes_on_the_results": {"notes": ["Its heat of solution on Cr is 1.12 eV, counted from Si (space group Fd-3m). By these energies the host lies above a mixture of other phases, and so can't grow in equilibrium. The conditions that those would set stand in for its growth, with a chemical potential, counted from the element at 0 K, of 0.00 eV for Cr. The heat would be 1.39 eV on Cr, 2.80 eV on C and 2.99 eV on N. At saturation the heat on Cr is 1.82 eV, with chemical potentials, counted from the elements at 0 K, of −0.69 eV for Si and 0.00 eV for Cr, in equilibrium with elemental Cr, solid CrN from the Materials Project and solid Si₃N₄ from the Materials Project. The higher the heat at saturation, the less dissolves. The host lies 93 meV per atom above its competing phases of other formulas, and is taken as level with them for the chemical potentials, which is a convention: setting them by the host and some of those phases could move a heat by many times that much.", "With the Si on Cr, relaxing moves the nearest atoms: 2 N by 0.21 Å inwards; 1 C by 0.19 Å inwards. The Si ends 0.41 Å off the site, and as nearest neighbours has 2 N at 1.85 Å and 1 C at 1.90 Å. By the cell's stress and the host's bulk modulus, each atom of Si would swell the crystal by 0.4 Å³, or 4% of a mean atom's volume. The Si itself has next to no moment. The cell has a net moment of 2.65 μB.", "On Cr the Si would change the volume by −0.5 Å³, and has 2 N at 1.85 Å and 1 C at 1.93 Å. On C it would change the volume by +11.4 Å³, ends 0.61 Å off the site, and has 6 Cr at 2.18 to 2.42 Å. On N it would change the volume by +12.8 Å³, ends 0.55 Å off the site, and has 6 Cr at 2.21 to 2.38 Å.", "No site between the atoms was calculated. Each cell was relaxed again after the Si had been pushed 0.3 Å off its place, so that no symmetry could hold it. That lowered the cell's energy by 0.19 eV for the lone Si on C, and the results above are for that form. A lower form may still have been missed. Zero-point motion and the entropy of vibrations are left out.", "The remaining notes are on the crystal's structure and ground state.", "A non-collinear magnetic order, of which none was calculated, is likely to be lower.", "In its magnetic order, a distortion strains the crystal by up to 1.0% and shifts atoms by up to 0.10 Å, which is averaged out in the structure that is given."]}, "run_times": {"this_property": ["Choice of a supercell: 2 s on 16 vCPUs (Intel Xeon).", "r²SCAN single point, 8 runs (spin-polarised): from 32 s (18 atoms, 768 k-points) to 27 min (72 atoms, 192 k-points) on 16 vCPUs, summing to 67 min.", "r²SCAN relaxation in a fixed cell, 13 runs (72 atoms, 3×3×3 k-mesh, spin-polarised): from 2.0 min (5 steps) to 18 min (7 steps) on 16 vCPUs, summing to 70 min.", "Together these used 36 vCPU-hours.", "Its runs, timed or not, include those on the perfect crystal, but not any shared ones behind its elements' energies and its competing phases."]}}